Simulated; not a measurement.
{"formula": "In6S7", "space_group": "P2_1/m", "property": "the band gap in the modified Becke–Johnson potential, a semilocal stand-in for a hybrid", "method": {"name": "the mBJ potential, starting from the crystal as relaxed in r²SCAN", "program": "VASP 6.6.1", "run_in": "mBJ", "in_general": "Tran and Blaha's potential (2009) is made for gaps. It is self-consistent on the ground state's structure and magnetic order, without spin–orbit coupling. In our tests against measured gaps, it erred by 0.2 eV without bias for 29 common s–p semiconductors, where r²SCAN was 0.55 too low. mBJ averaged 0.7 too low for wide-gap insulators, 0.4 for empty d shells and 1.3 for copper(I). Open d shells can be far off. VASP gives the potential and its levels, and our own scripts find the band edges.", "caveats": ["The authors of mBJ fitted its two parameters to the measured band gaps of 23 solids, and this crystal may have been among them."]}, "structure": {"cell": {"a": 9.168, "b": 3.906, "c": 17.39, "beta": 101.98}, "sites": [["In", "2e", 0.0239, 0.25, 0.1035], ["In", "2e", 0.0711, 0.25, 0.6238], ["In", "2e", 0.327, 0.25, 0.9689], ["In", "2e", 0.4719, 0.25, 0.7768], ["In", "2e", 0.6442, 0.25, 0.4531], ["In", "2e", 0.8172, 0.25, 0.6875], ["S", "2e", 0.1163, 0.25, 0.8485], ["S", "2e", 0.1671, 0.25, 0.4971], ["S", "2e", 0.2381, 0.25, 0.2286], ["S", "2e", 0.537, 0.25, 0.0894], ["S", "2e", 0.5583, 0.25, 0.5898], ["S", "2e", 0.7511, 0.25, 0.324], ["S", "2e", 0.8313, 0.25, 0.9675]], "relaxed_in": "r²SCAN", "starting_structure": "a measured one from the Crystallography Open Database"}, "values": {"band_gap_in_mBJ_in_eV": 0.64, "excess_of_the_least_direct_gap_over_the_band_gap_in_mBJ_in_eV": 0}, "notes_on_the_results": {"notes": ["Band gap in mBJ, by VASP, on the structure that r²SCAN gave: 0.64 eV, direct, at the zone-boundary point k = (0, 0, 0.5). Here k is in the reciprocal axes of the conventional cell.", "The potential's strength c, which follows from the cell's mean of |∇ρ|/ρ, is 1.25. Becke and Johnson's own potential has c = 1.", "Band gap in r²SCAN itself, by our DFT code in the ground state: 0.46 eV, direct, at the zone-boundary point k = (0, 0, 0.5)."]}, "run_times": {"this_calculation": ["VASP, mBJ ground state and band-edge search (26 atoms, 36 k-points): 48 min on 16 vCPUs (Intel Xeon)."]}}